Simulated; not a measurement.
{"formula": "LaMg5Ni2", "space_group": "Immm", "property": "optical response and colour of a metal", "method": {"name": "r²SCAN", "program": "dft", "known_error": "In our tests on 21 metals, its reflectance near 633 nm missed the measured one by 4 percentage points in the median, but by 19 to 28 in copper, TiN and AuAl₂, and in an earlier test by 38 in VN."}, "notes": ["The spectrum is that of independent particles, without local fields or spin–orbit coupling. The free electrons' damping isn't calculated, but taken as 0.1 eV. The transitions between bands are smeared by 0.1 eV, and their lifetimes, which would smooth peaks and dips, are left out.", "A reflectance is a flat surface's at normal incidence, and the colour is that of its mirror reflection in daylight. They and ε are means over polarisations. The film is free-standing and has that mean ε, and the sunlight is AM1.5G. The sphere is far smaller than the wavelength, and a value for a range is a mean over photon energy. The dip is the lowest clear local minimum from 390 to 750 nm, and its place is only rough.", "r²SCAN misplaces the f levels of La, so the transitions from or to them are unreliable.", "The lowest plasmon is taken as the first energy at which ε₁ rises through zero with an ε₂ under 2, or under 5 if that zero is sharp. The strongest peak of energy loss can lie far higher. Over 8 eV ε₁ often grazes zero, so the plasmon can be many eV wide, and another zero could have counted. Its energy hasn't been tested against measurement."], "values": {"unscreened_plasma_energy_of_free_electrons_eV": 4.68, "least_unscreened_plasma_energy_over_polarisations_eV": 4.22, "polarisation_of_plasmon_and_onset": "along a", "lowest_plasmon_eV": 11.68, "interband_onset_eV": null, "reflectance_percent": {"450 nm": 68, "550 nm": 64, "633 nm": 63, "650 nm": 63}, "permittivity_at_633_nm": {"ε1": -8.3, "ε2": 17}, "dip_in_reflectance": {"wavelength_nm": 600, "reflectance_percent": 62}, "interband_ε2": {"0.5 eV": 102, "0.75 eV": 59, "1 eV": 31, "1.25 eV": 23, "1.5 eV": 19, "2 eV": 17, "3 eV": 7.1, "5 eV": 3.4}, "plasmonic_quality_−ε1/ε2_at_633_nm": 0.49, "colour_CIELAB": {"L*": 84, "a*": -1, "b*": -3, "C*": 3}, "sunlight_absorbed_by_an_opaque_piece_percent": 29, "daylight_through_a_10_nm_film_percent": 24, "width_of_hyperbolic_range_eV": 0.0, "absorption_of_a_small_sphere_in_water_um2_per_um3": {"400 to 700 nm": 18, "700 to 1350 nm": 4.8}, "mean_interband_ε2_from_800_to_2500_nm": 42}, "structure": {"cell": {"a": 4.149, "b": 8.147, "c": 9.787}, "sites": [["La", "2a", 0, 0, 0], ["Mg", "2d", 0.5, 0, 0.5], ["Mg", "8l", 0, 0.1836, 0.3353], ["Ni", "4j", 0.5, 0, 0.2311]], "relaxed_in": "r²SCAN", "starting_structure": "a calculated one from the Alexandria database"}, "ground_state": {"method": "r²SCAN", "program": "dft", "energy_above_hull_meV_per_atom": 39, "magnetic_order": "none"}, "notes_on_the_results": {"notes": ["The free electrons' plasma energy is 4.68 eV (5.0 along a, 4.2 along b and 4.7 along c). The plasmon is given for light polarised along a, where the crystal conducts best. With the transitions between bands, the lowest plasmon lies at 11.68 eV, where that polarisation's ε₁ rises through zero and ε₂, with the free electrons' part, is 0.48.", "For light polarised along a, the ε₂ of the transitions between bands is already over 1 at 0.3 eV, the lowest energy that is looked at, so no onset is given. A clear window, in which it stays under 1 just above the plasmon, is looked for only where the plasmon lies under 5 eV.", "At 633 nm, depending on the polarisation, it reflects 67% along a, 57% along b and 65% along c, a contrast of 10 points.", "The absorption of a small sphere of it in water has no strong, clear peak between 0.5 and 5 eV, but rises to 147 μm² per μm³ by 5 eV. The sphere's plasmon needs ε₁ near −3.5 and a small ε₂."]}, "run_times": {"this_property": ["r²SCAN single point with independent-particle optics (8 atoms, 432 k-points, 216-point k-mesh for the optics, 121 bands, k·p interpolation between the k-points): 1.8 min on 4 vCPUs (AMD EPYC)."]}}